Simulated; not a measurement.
{"material": "amorphous Al₀.₈Zr₀.₂O₁.₆ on 3C-SiC", "family": "amorphous insulators on silicon, germanium and other cubic channels", "design": {"channel": "3C-SiC", "host": "Al", "guest": "Zr", "share": 0.2, "nitrogen": 0}, "what": "one cell of amorphous Al₀.₈Zr₀.₂O₁.₆", "formula": "Al36Zr9O72", "method": "Quenched from the melt with the learned potential PET-MAD, which also gave the vibrations, and relaxed with its cell in r²SCAN (our DFT code). The gap with vibrations is from one snapshot, so its difference from the gap at rest is noisy. A gap is at Γ. It passes over one filled level for every 20 anions, and up to as many empty ones that are spread over fewer than ten atoms. Our DFT code is version 0.2.0, and VASP is version 6.6.1, in our patched build r10. PET-MAD gives forces in two ways, as the gradient of its energy and by a quicker direct prediction, which needn't agree with it. This cell was quenched with the gradient, and the glasses in the method's own check against measurements with the direct forces. The optical permittivity is from r²SCAN in VASP.", "check_against_measurements": {"summary": "This method failed its check, against internal photoemission from one group on 12 channels and photoemission from seven groups on silicon. Between channels, a change in the insulator's conduction edge over the channel's valence edge was 0.68 eV off (root mean square), where 0.5 was allowed and predicting no change gives 0.70. A change of insulator was 0.69 eV off for electrons, against 0.64, and 0.87 for holes, against 0.92. Without silica, both were about twice as far off as predicting no change. Against internal photoemission, the conduction edges of insulators other than silica lay 0.5 eV too low on silicon, on average, and 0.5 eV too high on germanium. Barriers for holes were 0.7 eV too high on average, and Al₂O₃'s and HfO₂'s on silicon 0.9 to 2.3 eV too high. Nine of the alloy channels weren't compared, SiGe among them. The channel's gap, which the barrier for electrons subtracts, is unchecked, as are the density, the permittivity and the bonds.", "properties": {}}, "caveats": ["By our own rule, a cell is partly crystallised if its cations' strongest Bragg peak is over half a perfect crystal's. Glassy ones have 0.15 to 0.4 of it, and some lie between.", "The hybrid's gaps of these glasses can miss those of real films by about 2 eV either way. Silica's is 9.9 eV against a measured 8.9 (Afanas'ev and Stesmans, 2000)."], "quench_ps": 13.8, "partly_crystallised": false, "density_g_cm3": 3.542, "optical_permittivity_zz": 3.012, "gap_ev": {"r2scan": 4.584, "hse06": 5.661, "dielectric_dependent_pbe0": 7.206, "dielectric_dependent_pbe0_with_vibrations": 6.779}, "cations": {"Al": {"anions_around": 4.5, "median_bond_angstrom": 1.811}, "Zr": {"anions_around": 6.222, "median_bond_angstrom": 2.114}}, "largest_force_left_ev_angstrom": 0.052, "structure_from_learned_potential": {"lattice_angstrom": [[11.137, 0.0, 0.0], [0.0, 11.137, 0.0], [0.0, 0.0, 11.137]], "sites_fractional": [["O", 0.1792, 0.8226, 0.1092], ["Al", 0.9569, 0.2987, 0.8434], ["O", 0.238, 0.8505, 0.4689], ["O", 0.5404, 0.8856, 0.1596], ["Al", 0.8185, 0.5878, 0.2018], ["O", 0.2988, 0.6555, 0.6286], ["Zr", 0.3349, 0.4749, 0.6759], ["Zr", 0.7028, 0.2184, 0.9643], ["Al", 0.501, 0.5672, 0.4018], ["O", 0.9848, 0.9254, 0.1813], ["O", 0.3578, 0.7998, 0.245], ["Al", 0.0323, 0.0483, 0.7756], ["O", 0.5807, 0.4178, 0.3475], ["Al", 0.5644, 0.4438, 0.1844], ["O", 0.9922, 0.7624, 0.9551], ["O", 0.2621, 0.4402, 0.8269], ["Al", 0.2824, 0.9711, 0.8251], ["Al", 0.366, 0.7945, 0.5551], ["O", 0.9468, 0.1407, 0.3124], ["Zr", 0.8234, 0.752, 0.9859], ["O", 0.9882, 0.6985, 0.3133], ["O", 0.3796, 0.8986, 0.9287], ["O", 0.7708, 0.9934, 0.2268], ["O", 0.3465, 0.1035, 0.7619], ["O", 0.3896, 0.7011, 0.0458], ["Al", 0.5809, 0.868, 0.7192], ["O", 0.8756, 0.4871, 0.5465], ["O", 0.0409, 0.3778, 0.2055], ["Al", 0.9128, 0.7804, 0.6592], ["O", 0.7399, 0.903, 0.9908], ["O", 0.006, 0.8992, 0.4266], ["Al", 0.6239, 0.6277, 0.7784], ["O", 0.3766, 0.4832, 0.4665], ["O", 0.2832, 0.8696, 0.7004], ["O", 0.3058, 0.2471, 0.9825], ["O", 0.4835, 0.904, 0.5974], ["O", 0.1341, 0.9842, 0.8763], ["Al", 0.6605, 0.2098, 0.509], ["Al", 0.1441, 0.9839, 0.1271], ["O", 0.232, 0.3537, 0.355], ["O", 0.8098, 0.742, 0.1709], ["Zr", 0.403, 0.1705, 0.0992], ["Al", 0.3095, 0.0325, 0.3511], ["Al", 0.0394, 0.4668, 0.0759], ["O", 0.3103, 0.0133, 0.105], ["Al", 0.8663, 0.5186, 0.7037], ["Al", 0.7985, 0.0477, 0.7041], ["Zr", 0.1448, 0.7976, 0.3047], ["O", 0.6688, 0.9874, 0.7648], ["O", 0.8279, 0.1466, 0.0588], ["O", 0.1084, 0.0468, 0.6287], ["O", 0.6734, 0.7476, 0.6629], ["Al", 0.8902, 0.1933, 0.4478], ["O", 0.1179, 0.2178, 0.7914], ["O", 0.8552, 0.7295, 0.51], ["Al", 0.3865, 0.8687, 0.0963], ["Al", 0.9372, 0.5989, 0.4347], ["O", 0.4502, 0.3287, 0.188], ["O", 0.6421, 0.5788, 0.4804], ["O", 0.5038, 0.5147, 0.7414], ["O", 0.8945, 0.6614, 0.7551], ["Al", 0.7247, 0.4391, 0.4444], ["Al", 0.7451, 0.4797, 0.0015], ["O", 0.5121, 0.7461, 0.8074], ["Al", 0.1962, 0.3178, 0.8981], ["Al", 0.1089, 0.9107, 0.5458], ["O", 0.0252, 0.2633, 0.4894], ["O", 0.8293, 0.5254, 0.3412], ["O", 0.0704, 0.7808, 0.6352], ["O", 0.6716, 0.8189, 0.3784], ["Zr", 0.8615, 0.8554, 0.3118], ["O", 0.6322, 0.3622, 0.044], ["Zr", 0.4191, 0.3075, 0.3657], ["O", 0.7187, 0.4993, 0.7397], ["Al", 0.6912, 0.724, 0.5055], ["Al", 0.0304, 0.4028, 0.5677], ["O", 0.0559, 0.3602, 0.9582], ["O", 0.6825, 0.5393, 0.1459], ["O", 0.5369, 0.1763, 0.4087], ["O", 0.2275, 0.7063, 0.867], ["O", 0.7011, 0.6199, 0.924], ["Al", 0.2209, 0.5028, 0.4044], ["O", 0.4506, 0.9669, 0.3733], ["Al", 0.4776, 0.0456, 0.5088], ["Al", 0.4785, 0.1837, 0.729], ["O", 0.8917, 0.5334, 0.068], ["Al", 0.1961, 0.74, 0.7175], ["O", 0.7957, 0.1163, 0.5568], ["Al", 0.1318, 0.7145, 0.9996], ["O", 0.1883, 0.3757, 0.6032], ["O", 0.6394, 0.3543, 0.5704], ["O", 0.3948, 0.2965, 0.6519], ["O", 0.4641, 0.7233, 0.4412], ["Al", 0.6069, 0.3946, 0.7151], ["O", 0.3172, 0.1704, 0.2702], ["O", 0.5885, 0.2646, 0.8082], ["Al", 0.3393, 0.6481, 0.1879], ["O", 0.9721, 0.4014, 0.722], ["O", 0.575, 0.106, 0.0534], ["O", 0.9101, 0.9337, 0.7098], ["O", 0.5642, 0.1239, 0.614], ["Zr", 0.2243, 0.1993, 0.6337], ["O", 0.771, 0.2862, 0.4114], ["O", 0.4612, 0.565, 0.2405], ["Al", 0.5114, 0.8322, 0.3166], ["O", 0.0762, 0.1293, 0.1243], ["O", 0.1496, 0.5775, 0.0719], ["Al", 0.9131, 0.0731, 0.1697], ["O", 0.8178, 0.3583, 0.9097], ["O", 0.3193, 0.1065, 0.4978], ["O", 0.8966, 0.1466, 0.7973], ["Al", 0.3831, 0.7435, 0.8967], ["O", 0.1779, 0.9827, 0.2897], ["Zr", 0.1046, 0.2377, 0.2746], ["Al", 0.6623, 0.9739, 0.1083], ["O", 0.0799, 0.5302, 0.475], ["O", 0.2283, 0.6231, 0.3028]]}, "structure_after_r2scan": {"lattice_angstrom": [[10.819, 0.033, -0.106], [0.033, 11.217, 0.016], [-0.106, 0.016, 11.376]], "sites_fractional": [["O", 0.1834, 0.8284, 0.1021], ["Al", 0.9644, 0.297, 0.8411], ["O", 0.2322, 0.8459, 0.471], ["O", 0.5341, 0.8882, 0.1647], ["Al", 0.8222, 0.584, 0.2043], ["O", 0.2975, 0.6555, 0.628], ["Zr", 0.334, 0.4757, 0.673], ["Zr", 0.7058, 0.2191, 0.9648], ["Al", 0.4981, 0.5686, 0.3964], ["O", 0.986, 0.9232, 0.1859], ["O", 0.3516, 0.7926, 0.2438], ["Al", 0.0235, 0.0369, 0.7706], ["O", 0.5831, 0.4202, 0.3438], ["Al", 0.5635, 0.4441, 0.1823], ["O", 0.9859, 0.7571, 0.959], ["O", 0.2646, 0.4519, 0.8236], ["Al", 0.2843, 0.969, 0.8227], ["Al", 0.365, 0.7922, 0.5557], ["O", 0.9441, 0.1465, 0.3096], ["Zr", 0.8158, 0.7499, 0.0005], ["O", 0.9902, 0.7053, 0.3258], ["O", 0.3797, 0.8985, 0.9315], ["O", 0.767, 0.994, 0.2276], ["O", 0.3509, 0.0975, 0.759], ["O", 0.3909, 0.7029, 0.0461], ["Al", 0.5804, 0.8653, 0.721], ["O", 0.8734, 0.485, 0.5451], ["O", 0.0484, 0.3823, 0.1974], ["Al", 0.9065, 0.7784, 0.6593], ["O", 0.7286, 0.8987, 0.9962], ["O", 0.9927, 0.9149, 0.4305], ["Al", 0.6277, 0.6245, 0.7787], ["O", 0.3775, 0.4841, 0.4654], ["O", 0.2895, 0.8664, 0.7018], ["O", 0.3177, 0.2509, 0.9731], ["O", 0.4877, 0.9003, 0.5937], ["O", 0.1322, 0.9811, 0.8689], ["Al", 0.66, 0.2126, 0.5093], ["Al", 0.1433, 0.9849, 0.1326], ["O", 0.2301, 0.3565, 0.3566], ["O", 0.8092, 0.7383, 0.1795], ["Zr", 0.402, 0.1718, 0.0984], ["Al", 0.3095, 0.0429, 0.3509], ["Al", 0.0511, 0.4716, 0.0723], ["O", 0.3096, 0.0162, 0.1072], ["Al", 0.8712, 0.5156, 0.6999], ["Al", 0.7889, 0.0503, 0.7021], ["Zr", 0.1494, 0.7994, 0.3065], ["O", 0.66, 0.9895, 0.7684], ["O", 0.8297, 0.1376, 0.0565], ["O", 0.1041, 0.0462, 0.6312], ["O", 0.6783, 0.7471, 0.6642], ["Al", 0.8924, 0.1872, 0.4479], ["O", 0.1239, 0.2254, 0.7918], ["O", 0.8522, 0.7286, 0.511], ["Al", 0.3772, 0.8666, 0.0971], ["Al", 0.9364, 0.6019, 0.439], ["O", 0.4497, 0.3277, 0.1865], ["O", 0.6414, 0.5787, 0.4787], ["O", 0.506, 0.5141, 0.7405], ["O", 0.9115, 0.6538, 0.7461], ["Al", 0.7276, 0.4395, 0.4461], ["Al", 0.7494, 0.4773, 0.0024], ["O", 0.5153, 0.7444, 0.8081], ["Al", 0.2062, 0.3262, 0.8912], ["Al", 0.103, 0.9143, 0.5445], ["O", 0.0294, 0.2579, 0.4921], ["O", 0.8326, 0.5247, 0.3419], ["O", 0.0679, 0.7884, 0.6343], ["O", 0.6685, 0.8202, 0.3802], ["Zr", 0.8561, 0.8562, 0.318], ["O", 0.6335, 0.3617, 0.044], ["Zr", 0.4197, 0.3123, 0.3615], ["O", 0.7232, 0.4964, 0.7411], ["Al", 0.6832, 0.7248, 0.5062], ["Al", 0.0291, 0.3988, 0.5653], ["O", 0.0656, 0.3697, 0.9543], ["O", 0.6836, 0.5384, 0.1425], ["O", 0.533, 0.1776, 0.4099], ["O", 0.2265, 0.709, 0.8654], ["O", 0.7052, 0.6163, 0.923], ["Al", 0.2192, 0.5046, 0.4029], ["O", 0.448, 0.967, 0.3756], ["Al", 0.4766, 0.043, 0.5101], ["Al", 0.4849, 0.1781, 0.7299], ["O", 0.8982, 0.5364, 0.0714], ["Al", 0.1954, 0.741, 0.7172], ["O", 0.7956, 0.1143, 0.5556], ["Al", 0.135, 0.7199, 0.9963], ["O", 0.1897, 0.3734, 0.6036], ["O", 0.6376, 0.3557, 0.5696], ["O", 0.3972, 0.2954, 0.6618], ["O", 0.4627, 0.7233, 0.4406], ["Al", 0.6087, 0.3925, 0.7131], ["O", 0.3112, 0.1759, 0.2684], ["O", 0.5999, 0.261, 0.8041], ["Al", 0.3244, 0.6402, 0.177], ["O", 0.9717, 0.3938, 0.7173], ["O", 0.574, 0.1084, 0.0546], ["O", 0.8998, 0.9314, 0.7091], ["O", 0.5662, 0.1238, 0.6111], ["Zr", 0.2226, 0.1981, 0.6358], ["O", 0.7729, 0.2865, 0.4157], ["O", 0.4535, 0.5614, 0.2374], ["Al", 0.5046, 0.8328, 0.3161], ["O", 0.0754, 0.1292, 0.1287], ["O", 0.1672, 0.5852, 0.0765], ["Al", 0.9115, 0.0703, 0.1736], ["O", 0.8248, 0.3555, 0.9152], ["O", 0.3146, 0.1052, 0.498], ["O", 0.8951, 0.1453, 0.7936], ["Al", 0.3873, 0.7451, 0.8998], ["O", 0.1806, 0.9807, 0.2913], ["Zr", 0.1038, 0.2413, 0.2721], ["Al", 0.6561, 0.975, 0.1101], ["O", 0.0804, 0.5285, 0.4782], ["O", 0.2226, 0.6221, 0.3027]]}, "run_times": ["r²SCAN and HSE06 on the channel's crystal in our DFT code (8 atoms): 9 s on 16 vCPUs (AMD EPYC).", "melt and quench of the insulator on the channel with PET-MAD, 10 runs (241 atoms): 637 to 1,521 s each on 16 vCPUs (AMD EPYC, Intel Xeon).", "r²SCAN relaxation of the stack in our DFT code, 10 runs (241 atoms): 61 to 133 s each on 16 vCPUs (AMD EPYC, Intel Xeon).", "melt, quench and vibrations of the glass with PET-MAD, on its energy's gradient, 6 runs (117 atoms): 4,792 to 5,523 s each on 4 vCPUs (AMD EPYC).", "r²SCAN relaxation of the glass in our DFT code, 6 runs (117 atoms): 91 to 323 s each on 16 vCPUs (AMD EPYC, Intel Xeon).", "levels of the glass in our DFT code, once with HSE06 and twice with dielectric-dependent PBE0, 6 runs (117 atoms): 148 to 467 s each on 16 vCPUs (AMD EPYC, Intel Xeon)."]}